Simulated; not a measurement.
{"formula": "AgPdSnSe4", "space_group": "Imma", "property": "Bader charges", "method": {"name": "r²SCAN, with Bader's analysis of the density", "program": "our DFT code", "known_error": "In our tests on over 100 crystals, our DFT code's and VASP's mean charges of an element differed by 0.01 e in the median, and by about 0.3 e at most, in perchlorates, where our DFT code's match a calculation with all the electrons."}, "notes": ["Sites are numbered by element in the order of the structure's list, and are given only where an element's atoms differ by 0.05 e or more.", "A Bader charge is not an oxidation state: in a salt it's usually smaller, and in an alloy it also counts how the atoms share the space.", "Our own script averages the atoms' charges, and gives any maximum of the density on a bond between two like atoms of a non-metal or metalloid to those atoms.", "Electrons between the atoms, as in an electride, count as an atom's unless the density has a maximum there.", "The values leave out spin–orbit coupling."], "values": {"mean_charges_e": {"Ag": 0.32, "Pd": 0.33, "Sn": 1.34, "Se": -0.5}, "charges_of_unlike_sites_e": {"Se1": -0.42, "Se2": -0.58}, "mean_basin_volumes_Å3": {"Ag": 23.8, "Pd": 16.6, "Sn": 17.4, "Se": 27.5}}, "structure": {"cell": {"a": 7.866, "b": 7.936, "c": 10.76}, "sites": [["Ag", "4e", 0, 0.25, 0.6419], ["Pd", "4c", 0.25, 0.25, 0.25], ["Sn", "4a", 0, 0, 0], ["Se", "8h", 0, 0.0357, 0.2472], ["Se", "8i", 0.2392, 0.25, 0.0133]], "relaxed_in": "r²SCAN", "starting_structure": "a calculated one from the Alexandria database"}, "ground_state": {"method": "r²SCAN", "program": "our DFT code", "energy_above_hull_meV_per_atom": 8, "magnetic_order": "none"}, "run_times": {"this_property": ["Our DFT code, r²SCAN single point with Bader charges (14 atoms, 300 k-points): 23 s on 16 vCPUs (AMD EPYC)."]}}